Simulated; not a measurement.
{"reaction": "[Ru(H₂O)₆]²⁺ + C₂H₃N₃ ⇌ [Ru(C₂H₃N₃)(H₂O)₅]²⁺ + H₂O", "what": "Binding of C₂H₃N₃, to give Ru(II) with 1 × 1,2,4-triazole, at a net charge of +2", "ligand": {"name": "1,2,4-triazole", "as_a_neutral_molecule": "C₂H₃N₃", "SMILES_without_its_movable_protons,_and_with_its_donors_numbered": "c1[n:3]c[n-:1][n:2]1"}, "about": "An equilibrium in water at 25 °C and infinite dilution, of the sort that decides what wet etches, cleans and polishes dissolve and keep in solution. A complex here has one central atom, and is given in its lowest form found, with whatever number of bound waters that has. Ions and ligands are crossed to fill series, so many of these species would really precipitate, polymerise or react further, or form too slowly to be seen, and none of that is considered.", "series": ["Binding of C₂H₃N₃, to give M(II) with 1 × 1,2,4-triazole, at a net charge of +2", "Binding of L, with a charge of 0, to give Ru(II) with 1 × L, at a net charge of +2", "Binding of C₂H₃N₃, to give Ru(II) with n × 1,2,4-triazole, at a net charge of +2"], "method": {"solvent": "There are two models of the water, both inside a continuum. The fuller one gives each solute 12 explicit outer waters, beyond any that are bound to its centre. The other has no outer waters. The continuum has no hydrogen bonds, and hydrates small or highly charged ions too weakly, so without outer waters a reaction that neutralises charge is often too favourable by many powers of ten.", "structures": "The learned potential OrbMol-v2, with a cheap continuum and corrections from DFT, searched the number of bound waters, the donors, the protons' places, the shape and the conformation. The lowest forms were then relaxed in B3LYP-D4 by PySCF, in C-PCM water with SMD's radii, with def2-SVP on H to F, def2-TZVP on heavier atoms (less the main groups' f functions), and diffuse functions on N, chalcogens and halogens. They were ranked by their free energy in ωB97M-V, the main method, less 8 kJ/mol for each bound water, which is our estimate of its gain from outer waters. The lowest was given outer waters, as were any close second and any likely form with one or two more bound waters, which may last only among outer ones. The lowest of those was then taken, by that method and the potential's vibrations, or by DFT's own where those were in doubt. It's used in every method. The model with no outer waters uses the form from which that cluster was begun, which needn't be its own lowest. Except under its clusters, a species is described below as it is with no outer waters.", "outer_waters": "The learned potential searched about 250 arrangements of the outer waters on that form, and B3LYP-D4 relaxed the whole of the likeliest cluster in which the solute keeps its protons and ligands. Its vibrations are from one-sided differences of DFT's forces, less the potential's estimate of their anharmonic error. A solute X has the chemical potential of X(H₂O)₁₂, less that of (H₂O)₁₂ at a twelfth of the liquid's concentration. One minimum so stands for the liquid's many arrangements. Bound waters may come off as it relaxes, which leaves more than 12 outer ones, and those further ones are subtracted at water's own chemical potential. The solute's conformation isn't searched again among the waters, so it may keep an inner hydrogen bond that they would really open. A free ligand, or an ion with only water's ligands, usually has the mean of two or three independent searches. Any CCSD(T) value with outer waters is ωB97M-V's, plus what CCSD(T) changes in the reaction without them, in which each proton is for this counted as H₃O⁺ less H₂O. There is none if a species has another form among the waters.", "free_energies": "All methods share the terms for nuclear motion: a rigid rotor with B3LYP-D4's unscaled harmonic vibrations, from differences of its forces, with Grimme's free-rotor entropy for modes under about 100 cm⁻¹. Small imaginary wavenumbers, which waters' nearly free turns often give, count as real. The terms include the spin's multiplicity and the symmetry number, which for a complex and its clusters is that of its donors on the nearest ideal polyhedron, halved if it's chiral and its ligand isn't. A linear complex has the whole molecule's, if that is larger. Other forms, conformers and orbital degeneracy aren't counted. Solutes are at 1 mol/L, and water is the pure liquid.", "energies": "Final energies are single points by PySCF, in the def2-TZVPD basis with density fitting, in SMD's continuum of water at 25 °C, with SMD18's radii for Br and I and at least 2 Å for each metal. Elements past Kr have def2's scalar-relativistic core potentials, and there is no other relativity, no spin–orbit coupling and no counterpoise correction. The second continuum is C-PCM, with 1.2 times the van der Waals radii (1.32 Å for H, and at least 2.4 Å for metals) and no surface tensions. The values in a vacuum are on the same structures. There most ions with two or more negative charges don't bind their last electrons, which only the basis holds in. CCSD(T) is a composite estimate of its basis limit in a vacuum, with ωB97M-V's solvation energy added: Hartree–Fock in quadruple zeta, MP2's correlation extrapolated from triple and quadruple zeta (both by PySCF), and Psi4's DLPNO-CCSD(T) less its local MP2 in triple zeta, with its normal cut-offs, but for a tight one on pairs and looser ones on triples. The bases are jun-cc-pV(n+d)Z for H, B to F and Al to Cl, cc-pwCVnZ for the d block, and aug-cc-pwCVnZ less its highest diffuse shell for the heavier p block, with core potentials from Cu on. The d block's outer cores and the heavier p block's d shells are correlated, and other cores are frozen. On 14 small reactions of ours, the local approximation was 0.014 eV (0.6% of their mean size) from canonical CCSD(T) on average, and at most 0.04 eV (3%), and bound every complex a little too weakly. ", "water": "With outer waters, a water molecule's chemical potential is the step from (H₂O)₁₂ to (H₂O)₁₃, by the means of about 16 searches of each. Without them, it's that of one molecule in the continuum, at 55.34 mol/L.", "properties": "Charges, spins and Wiberg's bond orders are of ωB97M-V's orbitals in SMD, in intrinsic atomic orbitals that are built on the free atoms' Hartree–Fock orbitals. The frontier levels are that calculation's too, where the lowest empty one is often a diffuse state, and the dipole is about the centre of mass.", "tests": "Of 464 species that were searched again with twice the starts, 13 came out over 14 kJ/mol lower with outer waters, which is 2.5 powers of ten in a constant, and 13 as much higher. The largest fall was 25 kJ/mol. Of 925 searches of outer waters on ions that had several, 1 ended over 25 kJ/mol above their middle one, or the lower of two. Such a stray is left out, but wouldn't be noticed in a complex with a ligand, which nearly always has only one. In 189 reactions with no outer waters, ωB97M-V/def2-QZVPPD was 2.9 kJ/mol from the main method on average (4.2% of their free energies' mean size). In 189 reactions with no outer waters, ωB97M-V by Psi4 was 0.9 kJ/mol from the main method on average (1.3% of their free energies' mean size).", "runs": "The runs below include those on rival forms, whose warnings needn't apply to the forms that are used."}, "doubts": ["Some of these results are doubtful; see the notes after them."], "results": [{"model": "with 12 outer waters", "equation": "[Ru(H₂O)₆]²⁺ + C₂H₃N₃ ⇌ [Ru(C₂H₃N₃)(H₂O)₅]²⁺ + H₂O", "known_error": "Against 553 binding constants that were measured, or follow from measured constants, ωB97M-V's values with 12 outer waters were 2.5 powers of ten off on average (50% of their mean size), with a mean error of +1.8. The other methods' average misses were: PBE0-D3(BJ) 3.3, r²SCAN-D4 2.9, CCSD(T) 2.5 (on 131). Between like-charged cases that differ only in the ion or the ligand, the 2741 changes were off by 67% of their measured mean size, and 92% of the 1754 of a power of ten or more had the right sign. Within one oxidation state, the 2708 changes were off by 67% of their measured mean size, and 92% of the 1736 of a power of ten or more had the right sign. The check of ωB97M-V, whose marks were 2 powers of ten, 50% and 85%, was missed. For the 270 with a ligand that we class, like this one, as binding by one donor, the mean error was +0.3, with a standard deviation of 1.9. For the 78 with this case's charges, the mean error was +2.4, with a standard deviation of 1.8. Too few have this ion or this ligand to give an error for those.", "scatter": "Independent searches of one solute's outer waters scatter by about 6 kJ/mol, which here is a standard deviation of about 1.3 in the value.", "log₁₀ K of binding": {"ωB97M-V": 7.6, "PBE0-D3(BJ)": 9.1, "r²SCAN-D4": 10.7, "CCSD(T)": 8.6}, "agreement": "The 4 methods agree in sign, and span 3.1, or 41% of ωB97M-V's value. They share the structures and the model of the water, whose errors aren't in that spread."}, {"model": "with no outer waters", "equation": "[Ru(H₂O)₆]²⁺ + C₂H₃N₃ ⇌ [Ru(C₂H₃N₃)(H₂O)₅]²⁺ + H₂O", "known_error": "Against 553 binding constants that were measured, or follow from measured constants, ωB97M-V's values with no outer waters were 9.3 powers of ten off on average (185% of their mean size), with a mean error of +9.3. The other methods' average misses were: PBE0-D3(BJ) 10.0, r²SCAN-D4 10.1, LC-ωPBE-D3(BJ) 10.4, CCSD(T) 9.1 (on 188). Between like-charged cases that differ only in the ion or the ligand, the 2741 changes were off by 121% of their measured mean size, and 93% of the 1754 of a power of ten or more had the right sign. Within one oxidation state, the 2708 changes were off by 120% of their measured mean size, and 93% of the 1736 of a power of ten or more had the right sign. The check of ωB97M-V, whose marks were 2 powers of ten, 50% and 85%, was missed. For the 270 with a ligand that we class, like this one, as binding by one donor, the mean error was +6.9, with a standard deviation of 5.1. For the 78 with this case's charges, the mean error was +4.3, with a standard deviation of 3.5. Too few have this ion or this ligand to give an error for those.", "log₁₀ K of binding": {"ωB97M-V": 7.1, "PBE0-D3(BJ)": 9.7, "r²SCAN-D4": 10.6, "LC-ωPBE-D3(BJ)": 8.7, "CCSD(T)": 8.1}, "agreement": "The 5 methods agree in sign, and span 3.5, or 49% of ωB97M-V's value. They share the structures and the model of the water, whose errors aren't in that spread.", "in_another_continuum": {"ωB97M-V in C-PCM": 9.0}}], "free_energy's_parts_kJ_per_mol": {"ωB97M-V energy in a vacuum": -161.5, "ωB97M-V SMD solvation": 102.4, "B3LYP-D4 nuclear motion, with spin and symmetry": 18.7, "total with no outer waters": -40.3, "ωB97M-V change to the model with outer waters": -3.1, "total with 12 outer waters": -43.4}, "species": [{"species": "[Ru(H₂O)₆]²⁺", "spin": "singlet", "spins_tried": ["singlet"], "coordination_number": 6, "shape": "octahedral", "bonds_to_the_centre": [{"donor": "H₂O", "B3LYP-D4_lengths_Å": [2.135, 2.136, 2.136, 2.136, 2.136, 2.136], "ωB97M-V_bond_orders": [0.29, 0.29, 0.29, 0.29, 0.29, 0.29]}], "ωB97M-V_charges_e": {"Ru": 0.95, "H₂O, on average": 0.18}, "most_positive_proton": {"on": "O", "ωB97M-V_charge_e": 0.436, "B3LYP-D4_bond_length_Å": 0.972}, "ωB97M-V_levels_eV": {"highest filled": -8.436, "lowest empty": 0.302}, "ωB97M-V_dipole_D": 0.05, "ωB97M-V_SMD_solvation_energy_kJ_per_mol": -910.0, "CCSD_T1_diagnostic": 0.0131, "B3LYP-D4_zero_point_energy_kJ_per_mol": 397.6, "B3LYP-D4_symmetric_stretch_of_the_bonds_to_the_centre_cm⁻¹": 395, "symmetry_number": 24, "searched": {"relaxations by the learned potential": 264, "constitutions ranked by DFT": 4, "forms that DFT began to relax": 5}, "its_clusters_with_outer_waters": [{"hydrogen_bonds_given_to_the_outer_waters": 12, "hydrogen_bonds_taken_from_them": 4, "ωB97M-V_charge_on_them_e": 0.64, "B3LYP-D4_bonds_to_the_centre_Å": {"H₂O": [2.15, 2.151, 2.154, 2.156, 2.156, 2.159]}, "ωB97M-V_chemical_potential_less_that_with_no_outer_waters_kJ_per_mol": -32.8}, {"hydrogen_bonds_given_to_the_outer_waters": 12, "hydrogen_bonds_taken_from_them": 5, "ωB97M-V_charge_on_them_e": 0.59, "B3LYP-D4_bonds_to_the_centre_Å": {"H₂O": [2.145, 2.152, 2.152, 2.159, 2.161, 2.165]}, "ωB97M-V_chemical_potential_less_that_with_no_outer_waters_kJ_per_mol": -34.3}, {"hydrogen_bonds_given_to_the_outer_waters": 12, "hydrogen_bonds_taken_from_them": 5, "ωB97M-V_charge_on_them_e": 0.61, "B3LYP-D4_bonds_to_the_centre_Å": {"H₂O": [2.147, 2.152, 2.154, 2.155, 2.155, 2.16]}, "ωB97M-V_chemical_potential_less_that_with_no_outer_waters_kJ_per_mol": -34.3}]}, {"species": "C₂H₃N₃", "spin": "singlet", "the_ligands'_movable_protons_are_on": {"ring N (like atom 1)": 1}, "most_positive_proton": {"on": "N", "ωB97M-V_charge_e": 0.378, "B3LYP-D4_bond_length_Å": 1.02}, "ωB97M-V_most_negative_donor's_charge_e": -0.51, "ωB97M-V_levels_eV": {"highest filled": -10.079, "lowest empty": 1.347}, "ωB97M-V_dipole_D": 4.02, "ωB97M-V_SMD_solvation_energy_kJ_per_mol": -46.5, "CCSD_T1_diagnostic": 0.0138, "B3LYP-D4_zero_point_energy_kJ_per_mol": 157.5, "symmetry_number": 1, "searched": {"relaxations by the learned potential": 132, "constitutions ranked by DFT": 2, "forms that DFT began to relax": 2}, "its_clusters_with_outer_waters": [{"hydrogen_bonds_given_to_the_outer_waters": 1, "hydrogen_bonds_taken_from_them": 3, "ωB97M-V_charge_on_them_e": -0.1, "ωB97M-V_chemical_potential_less_that_with_no_outer_waters_kJ_per_mol": 20.5}, {"hydrogen_bonds_given_to_the_outer_waters": 1, "hydrogen_bonds_taken_from_them": 3, "ωB97M-V_charge_on_them_e": -0.1, "ωB97M-V_chemical_potential_less_that_with_no_outer_waters_kJ_per_mol": 21.4}, {"hydrogen_bonds_given_to_the_outer_waters": 1, "hydrogen_bonds_taken_from_them": 2, "ωB97M-V_charge_on_them_e": -0.1, "ωB97M-V_chemical_potential_less_that_with_no_outer_waters_kJ_per_mol": 20.8}]}, {"species": "[Ru(C₂H₃N₃)(H₂O)₅]²⁺", "spin": "singlet", "spins_tried": ["singlet"], "coordination_number": 6, "shape": "octahedral", "opposite_each_other": ["H₂O and H₂O", "H₂O and H₂O", "H₂O and ring N (like atom 1) of C₂H₃N₃"], "bonds_to_the_centre": [{"donor": "ring N (like atom 1) of C₂H₃N₃", "B3LYP-D4_lengths_Å": [2.018], "ωB97M-V_bond_orders": [0.47]}, {"donor": "H₂O", "B3LYP-D4_lengths_Å": [2.134, 2.135, 2.136, 2.143, 2.18], "ωB97M-V_bond_orders": [0.29, 0.29, 0.3, 0.28, 0.24]}], "ωB97M-V_charges_e": {"Ru": 0.9, "C₂H₃N₃": 0.3, "H₂O, on average": 0.16}, "the_ligands'_movable_protons_are_on": {"ring N (like atom 3)": 1}, "most_positive_proton": {"on": "O", "ωB97M-V_charge_e": 0.436, "B3LYP-D4_bond_length_Å": 0.972}, "ωB97M-V_levels_eV": {"highest filled": -8.166, "lowest empty": 0.428}, "ωB97M-V_dipole_D": 4.98, "ωB97M-V_SMD_solvation_energy_kJ_per_mol": -823.2, "CCSD_T1_diagnostic": 0.0143, "B3LYP-D4_zero_point_energy_kJ_per_mol": 496.1, "symmetry_number": 4, "searched": {"relaxations by the learned potential": 528, "constitutions ranked by DFT": 30, "forms that DFT began to relax": 11}, "B3LYP-D4_harmonic_wavenumbers_cm⁻¹": "31 37 67 97 110 119 120 127 132 138 166 169 171 199 255 278 286 336 355 381 390 395 400 503 561 569 574 617 656 667 681 704 708 713 723 846 854 888 972 992 1069 1128 1134 1229 1341 1454 1543 1558 1588 1592 1595 1598 1599 3285 3300 3451 3585 3726 3730 3731 3743 3772 3796 3800 3801 3813", "B3LYP-D4_atoms_Å": "Ru 0.000 0.000 0.000; C -2.831 1.168 2.690; N -1.866 0.915 3.611; C -0.775 0.500 2.922; N -1.071 0.504 1.635; N -2.371 0.926 1.485; H -3.832 1.519 2.934; H 0.176 0.216 3.364; O -1.804 0.319 -1.099; O 1.107 -0.573 -1.789; O 1.764 -0.367 1.160; O 0.633 2.023 -0.244; O -0.544 -2.054 0.211; H -1.943 1.017 4.623; H -1.739 1.003 -1.786; H -2.423 0.674 -0.418; H 0.689 -0.301 -2.622; H 2.008 -0.212 -1.829; H 2.422 -0.919 0.705; H 2.238 0.448 1.396; H -0.051 2.682 -0.039; H 0.922 2.229 -1.149; H -0.582 -2.356 1.134; H -1.424 -2.249 -0.153", "its_clusters_with_outer_waters": [{"hydrogen_bonds_given_to_the_outer_waters": 11, "hydrogen_bonds_taken_from_them": 6, "ωB97M-V_charge_on_them_e": 0.42, "B3LYP-D4_bonds_to_the_centre_Å": {"ring N (like atom 1) of C₂H₃N₃": [2.027], "H₂O": [2.132, 2.147, 2.153, 2.165, 2.188]}, "ωB97M-V_chemical_potential_less_that_with_no_outer_waters_kJ_per_mol": -25.0}], "the_first_cluster's_B3LYP-D4_atoms_Å": "Ru 0.000 0.000 0.000; C -1.897 2.198 2.934; N -1.653 1.082 3.661; C -0.997 0.234 2.834; N -0.846 0.812 1.653; N -1.419 2.057 1.718; H -2.414 3.077 3.314; H -0.660 -0.761 3.107; O -1.721 0.569 -1.150; O 0.947 -0.962 -1.722; O 1.689 -0.581 1.202; O 0.979 1.845 -0.569; O -0.989 -1.849 0.381; H -1.915 0.907 4.656; H -1.781 0.165 -2.060; H -1.756 1.543 -1.261; H 0.314 -1.567 -2.170; H 1.286 -0.302 -2.376; H 2.168 -1.323 0.773; H 2.323 0.182 1.271; H 0.293 2.548 -0.681; H 1.375 1.722 -1.470; H -0.517 -2.506 0.967; H -1.909 -1.699 0.699; O 1.010 -4.789 -1.827; H 1.560 -4.215 -1.251; H 0.737 -5.526 -1.259; O 1.525 -1.950 3.648; H 1.640 -1.330 2.893; H 2.424 -2.168 3.935; O -1.978 -0.682 -3.506; H -1.618 -1.556 -3.231; H -1.375 -0.367 -4.197; O 2.442 -2.778 -0.381; H 2.055 -2.132 -1.021; H 3.379 -2.867 -0.612; O -0.965 -2.885 -2.202; H -0.333 -3.642 -2.158; H -1.110 -2.632 -1.262; O 1.950 1.171 -3.003; H 2.934 1.209 -3.122; H 1.563 1.574 -3.794; O -2.328 0.559 6.310; H -1.894 1.149 6.947; H -3.275 0.648 6.501; O -1.305 3.268 -0.700; H -1.451 3.015 0.256; H -1.577 4.191 -0.806; O 2.990 1.757 1.292; H 3.865 1.839 0.881; H 2.349 2.023 0.594; O 0.544 -3.623 1.646; H 1.259 -3.506 0.991; H 0.883 -3.166 2.450; O -3.473 -0.748 0.627; H -4.196 -1.203 0.169; H -3.051 -0.184 -0.057; O 4.650 1.265 -3.273; H 5.061 1.890 -2.655; H 5.078 0.415 -3.080"}], "notes_on_the_results": {"doubts": ["[Ru(H₂O)₆]²⁺: In a cluster with outer waters: It has an imaginary wavenumber of 140i cm⁻¹, which was counted as real, so it may not be a minimum."]}, "run_times": ["a search by a learned potential (OrbMol-v2, with a cheap continuum), with single points by B3LYP-D4 in C-PCM water in PySCF, 4 runs (3 to 24 atoms): 18 to 470 s each on 8 vCPUs (AMD EPYC).", "relaxation of the likeliest forms by B3LYP-D4 in C-PCM water, in PySCF, 3 runs (19 to 24 atoms): 277 to 1,299 s each on 8 vCPUs (AMD EPYC).", "a search by a learned potential (OrbMol-v2, with a cheap continuum), with single points and forces by B3LYP-D4 in C-PCM water in PySCF, 3 runs (19 to 24 atoms): 185 to 505 s each on 8 vCPUs (AMD EPYC, Intel Xeon).", "relaxation of the likeliest forms by B3LYP-D4 in C-PCM water, in PySCF, 2 runs (3 to 8 atoms): 17 to 44 s each on 4 vCPUs (AMD EPYC).", "vibrations by B3LYP-D4 in C-PCM water, in PySCF, 2 runs (3 to 8 atoms): 5 to 62 s each on 4 vCPUs (AMD EPYC).", "def2-TZVPD single points in PySCF, in four functionals in SMD water, and in ωB97M-V also in C-PCM and a vacuum, 8 runs (3 to 24 atoms): 11 to 1,048 s each on 4 vCPUs (AMD EPYC, Intel Xeon).", "vibrations by B3LYP-D4 in C-PCM water, in PySCF, 2 runs (19 to 24 atoms): 309 to 764 s each on 16 vCPUs (Intel Xeon).", "a search of outer waters by a learned potential (OrbMol-v2, with a cheap continuum), 7 runs (44 to 60 atoms): 694 to 1,545 s each on 32 vCPUs (AMD EPYC, Intel Xeon).", "relaxation with outer waters by B3LYP-D4 in C-PCM water, in PySCF, 7 runs (44 to 60 atoms): 395 to 1,271 s each on 16 vCPUs (AMD EPYC).", "vibrations with outer waters by B3LYP-D4 in C-PCM water, in PySCF, 12 runs (44 to 60 atoms): 1,163 to 3,251 s each on 32 vCPUs (AMD EPYC, Intel Xeon).", "def2-TZVPD single points in PySCF, in three functionals in SMD water, 6 runs (44 to 55 atoms): 509 to 1,195 s each on 16 vCPUs (AMD EPYC, Intel Xeon).", "def2-TZVPD single points in PySCF, in three functionals in SMD water (60 atoms): 1,018 s on 32 vCPUs (AMD EPYC)."]}